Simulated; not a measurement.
{"formula": "CuZnTi(PO4)3", "space_group": "R3c", "property": "band gap and magnetic moments under pressure", "method": {"name": "r²SCAN, from cells of slightly less and more volume with the shape and atoms relaxed, at 0 K", "program": "dft", "known_error": "In our tests of r²SCAN on nine mostly stiff crystals without moments, the gap's dE/d ln V was on average 1.0 eV from the measured one and its dE/dP 7 meV per GPa, though a soft crystal's error per GPa can be many times that, and those tests say nothing of a magnet's slopes."}, "notes": ["The remaining notes are on the crystal's structure and ground state.", "r²SCAN can choose the wrong magnetic order, or give one to a crystal that really has none."], "caution": "The crystal's structure or ground state is in some doubt; see the notes after the results.", "values": {"gap_slope_with_pressure_meV_per_GPa": 28.6, "gap_slope_with_log_volume_eV": -4.13, "least_direct_gap_slope_with_log_volume_eV": -4.22, "log_moment_slope_with_log_volume": -0.12, "hydrostatic_bulk_modulus_GPa": 144}, "structure": {"cell": {"a": 8.504, "c": 20.391}, "sites": [["Cu", "6a", 0, 0, 0.0017], ["Zn", "6a", 0, 0, 0.142], ["Ti", "6a", 0, 0, 0.2876], ["P", "18b", 0.0408, 0.3722, 0.0624], ["O", "18b", 0.0179, 0.1811, 0.0683], ["O", "18b", 0.1336, 0.4684, 0.1248], ["O", "18b", 0.1477, 0.4754, 0.001], ["O", "18b", 0.1692, 0.4827, 0.3866]], "relaxed_in": "r²SCAN", "starting_structure": "a calculated one from the Materials Project"}, "ground_state": {"method": "r²SCAN", "program": "dft", "energy_above_hull_meV_per_atom": 62, "band_gap_eV": 1.1, "magnetic_order": "antiferromagnetic"}, "notes_on_the_results": {"notes": ["With 2% less and more volume (steps of 0.02 in ln V), and the shape and atoms relaxed, in the same magnetic order, the pressure changes by +3.03 and −2.75 GPa, which is a bulk modulus of 144 GPa. Each 1% of volume changes a by 0.29% and c by 0.42%.", "The r²SCAN gap changes by +83 meV when squeezed and by −82 meV when stretched, so dE/d ln V is −4.13 eV and dE/dP is 28.6 meV per GPa.", "The least direct gap changes by +85 meV when squeezed and by −84 meV when stretched, so its dE/d ln V is −4.22 eV and its dE/dP is 29.3 meV per GPa.", "The integral of the spin density's size, which is 0.10 μB per atom, changes by +0.20% when squeezed and by −0.27% when stretched, so d ln m/d ln V is −0.12.", "The remaining notes are on the crystal's structure and ground state.", "Without a U, the gap in r²SCAN of a compound with moments on an open d shell can be several times too narrow."]}, "run_times": {"this_property": ["r²SCAN relaxation in a fixed cell, 5 runs (36 atoms, 98 k-points, spin-polarised): from 64 s (4 steps) to 2.4 min (6 steps) on 16 vCPUs, summing to 9.6 min.", "r²SCAN single point with band energies, 3 runs (36 atoms, 98 k-points, spin-polarised): from 52 s (bands at 16 k-points) to 62 s (bands at 32 k-points) on 16 vCPUs (Intel Xeon), summing to 2.9 min.", "Together these used 3.3 vCPU-hours."]}}